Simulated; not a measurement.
{"formula": "La2Rh3PtIn2", "space_group": "P3m1", "property": "optical response and colour of a metal", "method": {"name": "r²SCAN", "program": "dft", "known_error": "In our tests on 21 metals, its reflectance near 633 nm missed the measured one by 4 percentage points in the median, but by 19 to 28 in copper, TiN and AuAl₂, and in an earlier test by 38 in VN."}, "notes": ["The spectrum is that of independent particles, without local fields or spin–orbit coupling. The free electrons' damping isn't calculated, but taken as 0.1 eV. The transitions between bands are smeared by 0.1 eV, and their lifetimes, which would smooth peaks and dips, are left out.", "A reflectance is a flat surface's at normal incidence, and the colour is that of its mirror reflection in daylight. They and ε are means over polarisations. The film is free-standing and has that mean ε, and the sunlight is AM1.5G. The sphere is far smaller than the wavelength, and a value for a range is a mean over photon energy. The dip is the lowest clear local minimum from 390 to 750 nm, and its place is only rough.", "r²SCAN misplaces the f levels of La, so the transitions from or to them are unreliable.", "The lowest plasmon is taken as the first energy at which ε₁ rises through zero with an ε₂ under 2, or under 5 if that zero is sharp. The strongest peak of energy loss can lie far higher. Over 8 eV ε₁ often grazes zero, so the plasmon can be many eV wide, and another zero could have counted. Its energy hasn't been tested against measurement."], "values": {"unscreened_plasma_energy_of_free_electrons_eV": 3.63, "least_unscreened_plasma_energy_over_polarisations_eV": 2.73, "polarisation_of_plasmon_and_onset": "across c", "lowest_plasmon_eV": 11.59, "interband_onset_eV": null, "reflectance_percent": {"450 nm": 51, "550 nm": 54, "633 nm": 54, "650 nm": 54}, "permittivity_at_633_nm": {"ε1": -0.89, "ε2": 19}, "dip_in_reflectance": {"wavelength_nm": 570, "reflectance_percent": 53}, "interband_ε2": {"0.5 eV": 74, "0.75 eV": 55, "1 eV": 33, "1.25 eV": 30, "1.5 eV": 21, "2 eV": 18, "3 eV": 11, "5 eV": 8.1}, "plasmonic_quality_−ε1/ε2_at_633_nm": 0.05, "colour_CIELAB": {"L*": 79, "a*": -3, "b*": 2, "C*": 4}, "sunlight_absorbed_by_an_opaque_piece_percent": 41, "daylight_through_a_10_nm_film_percent": 25, "width_of_hyperbolic_range_eV": 0.0, "absorption_of_a_small_sphere_in_water_um2_per_um3": {"400 to 700 nm": 18, "700 to 1350 nm": 5.7}, "mean_interband_ε2_from_800_to_2500_nm": 40}, "structure": {"cell": {"a": 4.571, "c": 9.378}, "sites": [["La", "1a", 0, 0, 0], ["La", "1b", "1/3", "2/3", 0.4912], ["Rh", "1a", 0, 0, 0.3222], ["Rh", "1a", 0, 0, 0.6666], ["Rh", "1b", "1/3", "2/3", 0.1695], ["Pt", "1b", "1/3", "2/3", 0.8241], ["In", "1c", "2/3", "1/3", 0.2458], ["In", "1c", "2/3", "1/3", 0.7402]], "relaxed_in": "r²SCAN", "starting_structure": "a calculated one from the Open Quantum Materials Database"}, "ground_state": {"method": "r²SCAN", "program": "dft", "energy_above_hull_meV_per_atom": 79, "magnetic_order": "none"}, "notes_on_the_results": {"notes": ["The free electrons' plasma energy is 3.63 eV (4.0 across c and 2.7 along c). The plasmon is given for light polarised across c, where the crystal conducts best. With the transitions between bands, the lowest plasmon lies at 11.59 eV, where that polarisation's ε₁ rises through zero and ε₂, with the free electrons' part, is 1.4.", "For light polarised across c, the ε₂ of the transitions between bands is already over 1 at 0.3 eV, the lowest energy that is looked at, so no onset is given. A clear window, in which it stays under 1 just above the plasmon, is looked for only where the plasmon lies under 5 eV.", "At 633 nm, by axis, ε is −4.1 + 18i across c and 5.5 + 19i along c. Depending on the polarisation, it reflects 57% across c and 49% along c, a contrast of 8 points.", "The absorption of a small sphere of it in water has no strong, clear peak between 0.5 and 5 eV, but rises to 62 μm² per μm³ by 5 eV. The sphere's plasmon needs ε₁ near −3.5 and a small ε₂.", "From 3.39 eV to 4.60 eV, ε₁ is negative for one polarisation and positive for another, and that is the widest of several such stretches. But to count as hyperbolic it has to be larger in size than ε₂ in both, and no such range is 0.05 eV wide. Within that stretch it comes nearest at 3.52 eV, where ε is −1.2 + 8.4i across c and 1.1 + 7.3i along c."]}, "run_times": {"this_property": ["r²SCAN single point with independent-particle optics (8 atoms, 450 k-points, 153 bands, k·p interpolation between the k-points): 3.7 min on 4 vCPUs (Intel Xeon)."]}}